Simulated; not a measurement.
{"series": "Capture at the levels of Mg_Ti in tetragonal SrTiO₃", "what_changes": "the charge", "about": "These values are gathered from the members' own records, and the series may have further members that aren't given here. A pair of members is compared in the methods that have both. The methods disagree on it if two put it in opposite orders, each by more than any stated margin, and it's otherwise too close to tell if one is within that margin. Signs are counted likewise. A percentage is null where the mean size is within the margin. Agreement between methods doesn't show that they're right.", "quantities": [{"quantity": "the level above the valence band, in eV", "methods_and_checks": ["DFT, in supercells of 120 to 224 sites, with the screened hybrid HSE06, r²SCAN with 1/ε∞ of exact exchange (DD-r²SCAN), the middle-range hybrid HISS and plain r²SCAN. Each has its own band edges and its own curves, along the line between the two charges' minima. A small v is a vacancy. HSE06's levels passed their lab check, missing 55 measured ones, mostly in Si, Ge and GaN, by 0.13 eV on average (10% of the gap), while HISS's and r²SCAN's failed it. HSE06's differences within a host missed by 0.14 eV, nearly their own mean size, its only three in oxides were about 0.4 eV too shallow, and no gate oxide or silicon nitride was checked."], "members": [{"member": "(0/-1)", "note": "-1 is never the stable charge. Its own record has further notes.", "HSE06": 1.04, "DD-r²SCAN": 0.95, "HISS": 1.44}, {"member": "(-1/-2)", "note": "-1 is never the stable charge. Its own record has further notes.", "HSE06": 0.27}]}, {"quantity": "the mean of the two charges' relaxation energies, in eV", "methods_and_checks": ["DFT, in supercells of 120 to 224 sites, with the screened hybrid HSE06, r²SCAN with 1/ε∞ of exact exchange (DD-r²SCAN), the middle-range hybrid HISS and plain r²SCAN. Each has its own band edges and its own curves, along the line between the two charges' minima. A small v is a vacancy. These missed their lab check: 20 in HSE06, mostly in GaN, were too large by 0.17 eV on average (53% of their mean), as an offset and not a factor, though changes within a host were good to 28%."], "members": [{"member": "(0/-1)", "note": "-1 is never the stable charge. Its own record has further notes. HSE06's, DD-r²SCAN's and HISS's rest on an extended curve. In HSE06, DD-r²SCAN and HISS the relaxation energy of Mg_Ti(0) is from a calculated point that the curves leave out, where the carrier has partly spread.", "HSE06": 3.14, "HISS": 3.84}, {"member": "(-1/-2)", "note": "-1 is never the stable charge. Its own record has further notes. HSE06's rests on an extended curve.", "HSE06": 1.24}]}, {"quantity": "the classical barrier to capturing an electron, in eV, where the level is in the gap and the curves give one under 2.5", "methods_and_checks": ["DFT, in supercells of 120 to 224 sites, with the screened hybrid HSE06, r²SCAN with 1/ε∞ of exact exchange (DD-r²SCAN), the middle-range hybrid HISS and plain r²SCAN. Each has its own band edges and its own curves, along the line between the two charges' minima. A small v is a vacancy. These missed their lab check: half of 16 in HSE06 were 0.12 to 2.3 eV where the measured activation energy is under 0.09, so a high one doesn't show that the real capture is slow."], "members": [{"member": "(0/-1)", "note": "-1 is never the stable charge. Its own record has further notes. HSE06's, DD-r²SCAN's and HISS's rest on an extended curve."}, {"member": "(-1/-2)", "note": "-1 is never the stable charge. Its own record has further notes."}]}, {"quantity": "the classical barrier to capturing a hole, in eV, where the level is in the gap and the curves give one under 2.5", "methods_and_checks": ["DFT, in supercells of 120 to 224 sites, with the screened hybrid HSE06, r²SCAN with 1/ε∞ of exact exchange (DD-r²SCAN), the middle-range hybrid HISS and plain r²SCAN. Each has its own band edges and its own curves, along the line between the two charges' minima. A small v is a vacancy. These missed their lab check: half of 16 in HSE06 were 0.12 to 2.3 eV where the measured activation energy is under 0.09, so a high one doesn't show that the real capture is slow."], "members": [{"member": "(0/-1)", "note": "-1 is never the stable charge. Its own record has further notes. HSE06's rests on an extended curve."}, {"member": "(-1/-2)", "note": "-1 is never the stable charge. Its own record has further notes. HSE06's rests on an extended curve."}]}]}